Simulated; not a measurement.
{"formula": "GaP", "space_group": "F-43m", "property": "a dopant's or impurity's charge states, levels and formation energy", "of": {"defect": "Pt on Ga's site"}, "series": ["Guests on Ga's site in GaP (F-43m)", "Pt on Ga's site in different crystals"], "results": {"r²SCAN": {"method": {"name": "r²SCAN supercell at one k-point, searched from several starting structures in PBEsol, corrected for its size, and set against HSE06's band edges, with the energies of the states that are stable or nearly so from a larger supercell of 128 atoms", "program": "VASP 6.6.1 for the supercells and the alignment of the band edges, and our DFT code for the host's permittivities, gap in HSE06 and competing phases, with our own scripts for the search, the relaxations and the size correction", "known_error": "As it's run here, against 33 measured levels of 4d and 5d metals on a site (21 in Si or Ge), this method was 0.18 eV off on average, or 14% of the gap (35% at worst), and mostly too high, where guessing mid-gap is 26% off. Any that it didn't find in the gap (5) count as at its edge. That passed our mark. The tests of the method as it's run here weren't blind: the calculation, and our rules for which values count, were refined after results on those cases had been seen, though nothing was fitted to them. Formation energies were checked only for 8 interstitial 3d metals in Si, and were 0.43 eV (16%) from measured ones on average, and mostly too low.", "formation_energies": "They are VASP's, all raised by 0.01 eV, which is our DFT code's difference from it on single points at a charge of −1, each with its own elements. That is because VASP's PAW files here are lighter."}, "values": {"host_band_gap_in_HSE06_eV": 2.26, "stable_charges": [1, 0, -1, -2, -3], "transition_levels": [{"charges": "+1/0", "above_valence_band_eV": 0.56, "below_conduction_band_eV": 1.7}, {"charges": "0/-1", "above_valence_band_eV": 0.91, "below_conduction_band_eV": 1.35}, {"charges": "-1/-2", "above_valence_band_eV": 1.61, "below_conduction_band_eV": 0.65}, {"charges": "-2/-3", "above_valence_band_eV": 2.21, "below_conduction_band_eV": 0.05}], "formation_energy_with_fermi_level_at_valence_band_top_eV": {"+1": 1.9, "0": 2.46, "-1": 3.36, "-2": 4.97, "-3": 7.18}, "formation_energy_with_fermi_level_in_mid_gap_eV": 2.23, "growth_for_these_energies": {"favours_the_defect": "most", "chemical_potentials_from_elements_at_0_K_eV": {"Pt": -1.09, "Ga": -0.41}, "in_equilibrium_with": ["solid PtGa₂ from the Materials Project", "solid PtP₂ from the Materials Project"]}, "unpaired_electrons": {"+1": 0, "0": 1, "-1": null, "-2": 1, "-3": 0}, "capture_of_a_carrier": {"charge_before": 0, "captures": "electron", "zero_phonon_line_eV": 1.36, "relaxation_energy_eV": 0.15, "mean_phonon_energy_meV": 32, "huang_rhys_factor": 4.6, "classical_barrier_to_nonradiative_capture_eV": 2.49, "emission_peak_if_radiative_eV": 1.21, "emission_width_at_300_K_eV": 0.22}}, "bader_charges": {"method": "Bader's partition of r²SCAN's density in our DFT code, on VASP's structures and spins, in units of e. They are usually much smaller than formal charges.", "by_the_cell's_charge": {"+1": {"guest": -0.26, "atom_that_it_replaces": 0.92, "nearest_neighbours": [{"element": "P", "count": 4, "mean_charge": -0.55, "in_the_perfect_crystal": -0.92}]}, "0": {"guest": -0.31, "atom_that_it_replaces": 0.92, "nearest_neighbours": [{"element": "P", "count": 4, "mean_charge": -0.6, "in_the_perfect_crystal": -0.92}]}, "−1": {"guest": -0.33, "atom_that_it_replaces": 0.92, "nearest_neighbours": [{"element": "P", "count": 4, "mean_charge": -0.66, "in_the_perfect_crystal": -0.92}]}, "−2": {"guest": -0.45, "atom_that_it_replaces": 0.92, "nearest_neighbours": [{"element": "P", "count": 4, "mean_charge": -0.69, "in_the_perfect_crystal": -0.92}]}, "−3": {"guest": -0.57, "atom_that_it_replaces": 0.92, "nearest_neighbours": [{"element": "P", "count": 4, "mean_charge": -0.71, "in_the_perfect_crystal": -0.92}]}}}, "second_code": {"method": "Our DFT code repeated the stable states in r²SCAN as single points on VASP's structures and spins, with its own PAW files and its own energies of the elements. It then searched each for a lower electronic state, with the spin free and the atoms held. The structures, the band edges, any change in a larger supercell and any hydrogen-like estimate are taken from the first calculation, so those aren't checked.", "levels_above_valence_band": {"(+1/0)": {"VASP_eV": 0.56, "dft_eV": 0.56, "difference_as_percent_of_the_gap": 0.3}, "(0/−1)": {"VASP_eV": 0.91, "dft_eV": 0.91, "difference_as_percent_of_the_gap": 0.2}, "(−1/−2)": {"VASP_eV": 1.61, "dft_eV": 1.59, "difference_as_percent_of_the_gap": -0.9}, "(−2/−3)": {"VASP_eV": 2.21, "dft_eV": 2.19, "difference_as_percent_of_the_gap": -0.6}}, "formation_energy_from_the_elements_in_mid_gap": {"VASP_eV": 1.54, "dft_eV": 1.55, "difference_as_percent": 0.3}, "search_by_charge": {"+1": "It found no state more than 0.05 eV lower.", "0": "It found no state more than 0.05 eV lower.", "−1": "It found no state more than 0.05 eV lower.", "−2": "It found no state more than 0.05 eV lower.", "−3": "It found no state more than 0.05 eV lower."}}, "g0w0": {"method": "Our DFT code ran G₀W₀ from r²SCAN, without spin–orbit coupling, on the host's own cell, with a k-mesh of 4×4×4, and on the defect's closed shells, with the supercell's 54 sites and one k-point. A closed shell's quasiparticle gives the level with the atoms held, and our own code corrects that for the cell's size, taking its charge as a point. VASP's energy of the relaxation that follows is added where an electron leaves, and subtracted where one arrives. A level that takes several electrons at once is the mean of its steps. These levels weren't converged in the cell's size or checked against measurements, and a d or f level can depend strongly on the functional from which G₀W₀ starts.", "host's_gap_eV": 2.4, "levels": {"(+1/0)": {"r²SCAN's_level_as_percent_of_HSE06's_gap": 25, "G₀W₀'s_level_above_its_valence_band_eV": 0.56, "as_percent_of_its_gap": 24, "steps": [{"from_charge": 1, "to_charge": 0, "G₀W₀'s_level_with_the_atoms_held_eV": 0.74, "r²SCAN's_relaxation_energy_eV": 0.19, "change_in_a_larger_supercell_eV": 0.01}]}, "(−2/−3)": {"r²SCAN's_level_as_percent_of_HSE06's_gap": 98, "G₀W₀'s_level_above_its_valence_band_eV": 2.33, "as_percent_of_its_gap": 97, "steps": [{"from_charge": -3, "to_charge": -2, "G₀W₀'s_level_with_the_atoms_held_eV": 2.33, "r²SCAN's_relaxation_energy_eV": 0.13, "change_in_a_larger_supercell_eV": -0.13}]}}}}, "HSE06": {"method": {"name": "HSE06 supercell at one k-point, with the atoms relaxed from where r²SCAN left them after a search in PBEsol, and corrected for its size, with r²SCAN's changes of energy in a larger supercell of 128 atoms", "program": "Our DFT code, after the semilocal runs in VASP 6.6.1, with our own scripts for the search, the relaxations and the size correction", "known_error": "As it's run here, against 33 measured levels of 4d and 5d metals on a site (21 in Si or Ge), this method was 0.12 eV off on average, or 10% of the gap (32% at worst), and mostly too high, where guessing mid-gap is 26% off. Any that it didn't find in the gap (6) count as at its edge. That passed our mark. The tests of the method as it's run here weren't blind: the calculation, and our rules for which values count, were refined after results on those cases had been seen, though nothing was fitted to them."}, "values": {"host_band_gap_eV": 2.26, "stable_charges": [1, 0, -1, -2, -3], "transition_levels": [{"charges": "+1/0", "above_valence_band_eV": 0.49, "below_conduction_band_eV": 1.77}, {"charges": "0/-1", "above_valence_band_eV": 0.83, "below_conduction_band_eV": 1.43}, {"charges": "-1/-2", "above_valence_band_eV": 1.57, "below_conduction_band_eV": 0.69}, {"charges": "-2/-3", "above_valence_band_eV": 2.19, "below_conduction_band_eV": 0.07}], "capture_of_a_carrier": {"charge_before": 0, "captures": "electron", "zero_phonon_line_eV": 1.43, "relaxation_energy_eV": 0.15, "mean_phonon_energy_meV": 36, "huang_rhys_factor": 4.2, "classical_barrier_to_nonradiative_capture_eV": 2.77, "emission_peak_if_radiative_eV": 1.29, "emission_width_at_300_K_eV": 0.22}}}, "DD-RSH-CAM": {"method": {"name": "DD-RSH-CAM supercell at one k-point, with the atoms relaxed from where r²SCAN left them after a search in PBEsol, and corrected for its size, with r²SCAN's changes of energy in a larger supercell of 128 atoms", "program": "Our DFT code, after the semilocal runs in VASP 6.6.1, with our own scripts for the search, the relaxations and the size correction", "known_error": "As it's run here, against 31 measured levels of 4d and 5d metals on a site (21 in Si or Ge), this method was 0.17 eV off on average, or 13% of the gap (32% at worst), and mostly too high, where guessing mid-gap is 25% off. Any that it didn't find in the gap (6) count as at its edge. That passed our mark. It gave no value for 2 more. The tests of the method as it's run here weren't blind: the calculation, and our rules for which values count, were refined after results on those cases had been seen, though nothing was fitted to them."}, "values": {"host_band_gap_eV": 2.31, "stable_charges": [1, 0, -1, -2, -3], "transition_levels": [{"charges": "+1/0", "above_valence_band_eV": 0.57, "below_conduction_band_eV": 1.74}, {"charges": "0/-1", "above_valence_band_eV": 0.88, "below_conduction_band_eV": 1.43}, {"charges": "-1/-2", "above_valence_band_eV": 1.65, "below_conduction_band_eV": 0.66}, {"charges": "-2/-3", "above_valence_band_eV": 2.27, "below_conduction_band_eV": 0.04}], "capture_of_a_carrier": {"charge_before": 0, "captures": "electron", "zero_phonon_line_eV": 1.43, "relaxation_energy_eV": 0.15, "mean_phonon_energy_meV": 36, "huang_rhys_factor": 4.2, "classical_barrier_to_nonradiative_capture_eV": 2.67, "emission_peak_if_radiative_eV": 1.28, "emission_width_at_300_K_eV": 0.23}}}}, "agreement": "The functionals r²SCAN, HSE06 and DD-RSH-CAM agree that this defect can turn positive (a donor level) or negative (an acceptor level), and that it is stable at a charge of +1, 0, −1, −2 and −3. A level counts here however deep it is, and needn't dope the crystal. Of the levels that can be compared, (+1/0) differs most: r²SCAN, HSE06 and DD-RSH-CAM put it 25%, 22% and 25% of the way up their gaps, and differ by 3% of the gap. These results aren't independent: the hybrids start from r²SCAN's structures and spins, or from each other's, and try no other charge, and r²SCAN takes HSE06's band edges.", "formation_energy_from_the_elements_in_mid_gap": {"about": "The guest comes from its element at 0 K, and any atom that it replaces returns to its own, so no compound limits their chemical potentials. The Fermi level is in the middle of HSE06's gap, and each method has its own lowest charge there. The elements have r²SCAN's structures and magnetic orders in each method, but for weak moments and moves worth under 0.05 eV, and any change that r²SCAN found in a larger supercell is added in each. Unless it's noted otherwise, the r²SCAN and rev-vdW-DF2 values are VASP's, shifted by our DFT code's difference from it on single points in r²SCAN. The HSE06 value comes from the same code and supercells as its levels, with no dispersion forces. The rev-vdW-DF2 value comes from single points in VASP on r²SCAN's structures and spins, at each charge within 0.5 eV of the lowest in r²SCAN. HSE06's and rev-vdW-DF2's formation energies haven't been checked against measurements. HSE06's value rests on elemental Pt, and a hybrid is poorly suited to a metal with partly filled d bands.", "r²SCAN": {"program": "VASP, shifted towards our DFT code", "charge": -1, "energy_eV": 1.55}, "HSE06": {"program": "our DFT code", "charge": -1, "energy_eV": 1.53, "by_charge_with_fermi_level_at_valence_band_top_eV": {"+1": 1.35, "0": 1.84, "−1": 2.67, "−2": 4.23, "−3": 6.42}}, "rev-vdW-DF2": {"program": "VASP, shifted towards our DFT code", "charge": -1, "energy_eV": 1.51}, "agreement": {"on_the_sign": "they agree", "spread_eV": 0.04, "spread_as_percent_of_the_mean_size": 3}}, "explaining_quantities": {"about": "These are for the first supercell, and the charges that came out stable, except those whose energy is only an estimate. Each functional relaxes from the last one's structure, and stops once it's predicted to gain under 8 meV more (16 in r²SCAN, after its first step), so distances may be a few hundredths of an Å off its own minimum, or still the last one's. One k-point can split bonds that should be equal, by as much as 6% for a soft centre in a narrow gap, and so a splitting of that size doesn't show a real distortion. A guest's move off its site may be false too. Orbitals are Kohn–Sham ones at the supercell's one k-point, which misses the band edges, and count from that functional's own valence-band top with no correction for the cell's charge, so they aren't transition levels. The nearest atoms needn't all be bonded.", "host_band_edges_on_r²SCAN's_structure_with_the_mean_potentials_aligned": {"r²SCAN": {"valence_band_top_eV": 0.0, "conduction_band_bottom_eV": 1.85}, "HSE06": {"valence_band_top_eV": -0.25, "conduction_band_bottom_eV": 2.01}}, "host_static_permittivity_in_r²SCAN_principal_values": [11.4, 11.4, 11.4], "r²SCAN": {"moments_and_shares": "within VASP's atomic spheres", "nearest_atoms_of_the_replaced_atom_Å": {"P": [2.36, 2.36, 2.36, 2.36]}, "by_charge": {"+1": {"nearest_atoms_Å": {"P": [2.3, 2.31, 2.35, 2.35]}, "guest_off_its_site_Å": 0.16, "largest_move_of_a_host_atom_Å": 0.19, "the_cell's_moment_μB": 0, "highest_filled_orbital": {"eV": -0.26, "percent_on_the_guest": 34}, "lowest_empty_orbital": {"eV": 0.55, "percent_on_the_guest": 40}}, "0": {"nearest_atoms_Å": {"P": [2.32, 2.32, 2.33, 2.34]}, "guest_off_its_site_Å": 0.13, "largest_move_of_a_host_atom_Å": 0.12, "the_cell's_moment_μB": 1, "moment_on_the_guest_μB": 0.32, "highest_filled_orbital": {"eV": 0.36, "percent_on_the_guest": 40}, "lowest_empty_orbital": {"eV": 0.72, "percent_on_the_guest": 36}}, "-1": {"is_settled": false, "nearest_atoms_Å": {"P": [2.31, 2.32, 2.36, 2.36]}, "guest_off_its_site_Å": 0.15, "largest_move_of_a_host_atom_Å": 0.11, "the_cell's_moment_μB": 2, "moment_on_the_guest_μB": 0.61, "highest_filled_orbital": {"eV": 0.63, "percent_on_the_guest": 35}, "lowest_empty_orbital": {"eV": 1.07, "percent_on_the_guest": 47}}, "-2": {"nearest_atoms_Å": {"P": [2.31, 2.32, 2.32, 2.32]}, "guest_off_its_site_Å": 0.07, "largest_move_of_a_host_atom_Å": 0.1, "the_cell's_moment_μB": 1, "moment_on_the_guest_μB": 0.32, "highest_filled_orbital": {"eV": 0.96, "percent_on_the_guest": 41}, "lowest_empty_orbital": {"eV": 1.52, "percent_on_the_guest": 47}}, "-3": {"nearest_atoms_Å": {"P": [2.28, 2.29, 2.31, 2.31]}, "guest_off_its_site_Å": 0.02, "largest_move_of_a_host_atom_Å": 0.09, "the_cell's_moment_μB": 0, "highest_filled_orbital": {"eV": 1.4, "percent_on_the_guest": 46}, "lowest_empty_orbital": {"eV": 2.33, "percent_on_the_guest": 1}}}}, "HSE06": {"moments_and_shares": "Hirshfeld's and Voronoi's, in our DFT code", "nearest_atoms_of_the_replaced_atom_Å": {"P": [2.36, 2.36, 2.36, 2.36]}, "by_charge": {"+1": {"nearest_atoms_Å": {"P": [2.29, 2.3, 2.33, 2.33]}, "guest_off_its_site_Å": 0.19, "largest_move_of_a_host_atom_Å": 0.21, "the_cell's_moment_μB": 0, "highest_filled_orbital": {"eV": -0.38, "percent_on_the_guest": 5}, "lowest_empty_orbital": {"eV": 0.95, "percent_on_the_guest": 27}}, "0": {"nearest_atoms_Å": {"P": [2.31, 2.32, 2.32, 2.32]}, "guest_off_its_site_Å": 0.15, "largest_move_of_a_host_atom_Å": 0.15, "the_cell's_moment_μB": 1, "moment_on_the_guest_μB": 0.36, "highest_filled_orbital": {"eV": 0.26, "percent_on_the_guest": 24}, "lowest_empty_orbital": {"eV": 1.1, "percent_on_the_guest": 26}}, "-1": {"nearest_atoms_Å": {"P": [2.3, 2.31, 2.35, 2.35]}, "guest_off_its_site_Å": 0.18, "largest_move_of_a_host_atom_Å": 0.12, "the_cell's_moment_μB": 2, "moment_on_the_guest_μB": 0.73, "highest_filled_orbital": {"eV": 0.54, "percent_on_the_guest": 22}, "lowest_empty_orbital": {"eV": 1.51, "percent_on_the_guest": 31}}, "-2": {"nearest_atoms_Å": {"P": [2.31, 2.31, 2.31, 2.31]}, "guest_off_its_site_Å": 0.08, "largest_move_of_a_host_atom_Å": 0.12, "the_cell's_moment_μB": 1, "moment_on_the_guest_μB": 0.38, "highest_filled_orbital": {"eV": 0.89, "percent_on_the_guest": 26}, "lowest_empty_orbital": {"eV": 1.98, "percent_on_the_guest": 33}}, "-3": {"nearest_atoms_Å": {"P": [2.27, 2.28, 2.3, 2.3]}, "guest_off_its_site_Å": 0.02, "largest_move_of_a_host_atom_Å": 0.1, "the_cell's_moment_μB": 0, "highest_filled_orbital": {"eV": 1.31, "percent_on_the_guest": 30}, "lowest_empty_orbital": {"eV": 2.76, "percent_on_the_guest": 1}}}}, "DD-RSH-CAM": {"moments_and_shares": "Hirshfeld's and Voronoi's, in our DFT code", "nearest_atoms_of_the_replaced_atom_Å": {"P": [2.36, 2.36, 2.36, 2.36]}, "by_charge": {"+1": {"nearest_atoms_Å": {"P": [2.28, 2.3, 2.33, 2.33]}, "guest_off_its_site_Å": 0.2, "largest_move_of_a_host_atom_Å": 0.23, "the_cell's_moment_μB": 0, "highest_filled_orbital": {"eV": -0.37, "percent_on_the_guest": 5}, "lowest_empty_orbital": {"eV": 1.1, "percent_on_the_guest": 26}}, "0": {"nearest_atoms_Å": {"P": [2.31, 2.31, 2.31, 2.31]}, "guest_off_its_site_Å": 0.15, "largest_move_of_a_host_atom_Å": 0.16, "the_cell's_moment_μB": 1, "moment_on_the_guest_μB": 0.37, "highest_filled_orbital": {"eV": 0.27, "percent_on_the_guest": 22}, "lowest_empty_orbital": {"eV": 1.23, "percent_on_the_guest": 24}}, "-1": {"nearest_atoms_Å": {"P": [2.3, 2.3, 2.34, 2.35]}, "guest_off_its_site_Å": 0.19, "largest_move_of_a_host_atom_Å": 0.13, "the_cell's_moment_μB": 2, "moment_on_the_guest_μB": 0.73, "highest_filled_orbital": {"eV": 0.52, "percent_on_the_guest": 20}, "lowest_empty_orbital": {"eV": 1.66, "percent_on_the_guest": 30}}, "-2": {"nearest_atoms_Å": {"P": [2.3, 2.3, 2.3, 2.31]}, "guest_off_its_site_Å": 0.08, "largest_move_of_a_host_atom_Å": 0.13, "the_cell's_moment_μB": 1, "moment_on_the_guest_μB": 0.39, "highest_filled_orbital": {"eV": 0.88, "percent_on_the_guest": 25}, "lowest_empty_orbital": {"eV": 2.13, "percent_on_the_guest": 32}}, "-3": {"nearest_atoms_Å": {"P": [2.26, 2.27, 2.3, 2.3]}, "guest_off_its_site_Å": 0.03, "largest_move_of_a_host_atom_Å": 0.1, "the_cell's_moment_μB": 0, "highest_filled_orbital": {"eV": 1.31, "percent_on_the_guest": 28}, "lowest_empty_orbital": {"eV": 2.83, "percent_on_the_guest": 1}}}}}, "structure": {"host": {"relaxed_in": "r²SCAN", "relaxed_by": "our DFT code", "cell": {"a": 5.452}, "sites": [["Ga", "4a", 0, 0, 0], ["P", "4c", 0.25, 0.25, 0.25]], "starting_structure": "a measured one from the Crystallography Open Database"}, "defect_in_r²SCAN": {"supercell_vectors_Å": [[-8.178, 0.0, 8.178], [0.0, 8.178, 8.178], [-8.178, 8.178, 0.0]], "the_16_nearest_atoms_from_the_guest_by_charge_Å": {"+1": [["P", 1.44, 1.05, 1.45], ["P", -1.44, 1.07, -1.45], ["P", -1.31, -1.43, 1.32], ["P", 1.32, -1.43, -1.31], ["Ga", 2.74, 2.53, 0.01], ["Ga", 0.02, 2.54, 2.74], ["Ga", -2.74, 2.54, -0.02], ["Ga", -0.02, 2.54, -2.75], ["Ga", -2.74, -0.08, 2.74], ["Ga", 2.73, -0.08, -2.74], ["Ga", -2.72, -2.82, -0.03], ["Ga", 2.72, -2.83, 0.03], ["Ga", -0.03, -2.83, -2.72], ["Ga", 0.02, -2.83, 2.72], ["Ga", -2.8, -0.19, -2.81], ["Ga", 2.81, -0.2, 2.81]], "0": [["P", 1.42, 1.15, 1.43], ["P", -1.41, 1.18, -1.42], ["P", -1.26, -1.47, 1.3], ["P", 1.29, -1.47, -1.28], ["Ga", -2.72, 2.59, -0.03], ["Ga", 2.73, 2.58, 0.03], ["Ga", 0.03, 2.59, 2.73], ["Ga", -0.02, 2.59, -2.73], ["Ga", -2.68, -0.1, 2.7], ["Ga", 2.7, -0.1, -2.69], ["Ga", -2.76, -0.13, -2.76], ["Ga", -2.7, -2.83, -0.01], ["Ga", -0.01, -2.84, -2.71], ["Ga", 2.77, -0.13, 2.77], ["Ga", 2.72, -2.83, 0.02], ["Ga", 0.02, -2.84, 2.73]], "-1, not settled": [["P", 1.42, 1.14, 1.42], ["P", -1.42, 1.16, -1.42], ["P", -1.31, -1.45, 1.33], ["P", 1.33, -1.45, -1.31], ["Ga", -2.72, 2.54, -0.04], ["Ga", 0.05, 2.54, 2.73], ["Ga", -0.04, 2.54, -2.73], ["Ga", 2.73, 2.54, 0.04], ["Ga", -2.71, -0.15, 2.71], ["Ga", 2.72, -0.14, -2.71], ["Ga", -2.76, -0.15, -2.76], ["Ga", -2.7, -2.83, 0.02], ["Ga", 2.77, -0.15, 2.77], ["Ga", 0.02, -2.83, -2.7], ["Ga", 2.71, -2.83, -0.01], ["Ga", -0.02, -2.84, 2.71]], "-2": [["P", -1.36, 1.28, -1.36], ["P", 1.36, 1.28, 1.37], ["P", 1.29, -1.43, -1.3], ["P", -1.29, -1.43, 1.3], ["Ga", 2.67, -0.09, -2.68], ["Ga", -2.67, -0.09, 2.68], ["Ga", 2.7, 2.66, 0.06], ["Ga", -2.7, 2.65, -0.06], ["Ga", -0.06, 2.65, -2.7], ["Ga", 0.05, 2.66, 2.71], ["Ga", 2.7, -0.01, 2.71], ["Ga", -2.7, -0.01, -2.71], ["Ga", 2.69, -2.78, -0.03], ["Ga", -2.7, -2.78, 0.04], ["Ga", 0.03, -2.78, -2.7], ["Ga", -0.03, -2.78, 2.7]], "-3": [["P", -1.32, 1.3, -1.33], ["P", 1.33, 1.3, 1.33], ["P", 1.33, -1.34, -1.33], ["P", -1.33, -1.34, 1.34], ["Ga", -2.7, 2.67, -0.07], ["Ga", -0.07, 2.67, -2.7], ["Ga", 0.07, 2.67, 2.7], ["Ga", 2.7, 2.67, 0.07], ["Ga", -2.69, 0.05, -2.69], ["Ga", 2.69, 0.05, 2.69], ["Ga", -2.69, -2.71, 0.07], ["Ga", 2.69, -2.71, -0.07], ["Ga", 0.07, -2.71, -2.69], ["Ga", -2.7, -0.08, 2.7], ["Ga", -0.07, -2.71, 2.69], ["Ga", 2.7, -0.08, -2.7]]}}}, "notes": {"on all the methods": ["Charges from +3 to −3 were calculated, in a supercell of 54 atoms whose images lie 11.6 Å apart. There, at one mean-value k-point, away from Γ, VASP relaxed 56 defect structures with PBEsol, and then, with r²SCAN, the best at each charge that the defect held. A relaxation stops, often at its first step in the second functional, once it is predicted to gain under 4 meV more in the first or 8 meV in the second (16 after its first step), and that gain is counted. One that runs out of steps may have up to 50 meV left. The size correction (after Kumagai and Oba) uses a static permittivity of 11.4. Of the structures in PBEsol, 32 began from random distortions, at charges of +2, +1, 0, −1, −2 and −3. Where PBEsol left other forms near the best there, the lowest few were relaxed in r²SCAN too. That stage found no clearly lower state that is counted.", "Only the nearest neighbours are listed, so longer bonds may be left out.", "Every value leaves out spin–orbit coupling, which in r²SCAN narrows the host's gap by 0.03 eV (1%). It is strong in the 5d shell of Pt, so any level or spin that involves that shell is less sure.", "The host was relaxed with its symmetry kept. On a coarser k-mesh that both codes took, VASP's gap with the supercell's PAW files differs from our DFT code's in HSE06 by +0.000 eV (+0.0%), and in DD-RSH-CAM by +0.011 eV (+0.5%).", "DD-RSH-CAM's share of exact exchange comes from the electronic permittivity in r²SCAN, and wasn't made self-consistent. Fitted to the screening in the random-phase approximation on r²SCAN's bands, its inverse range is 1.25 Å⁻¹.", "The search can still miss a lower structure. In 91 settled defects of a random sample, twelve further random starting structures at each charge that they held lowered the least energy at some Fermi level by over 0.1 eV in 11, in r²SCAN's first supercell. The median of those falls was 0.4 eV (17% of the gap), and the largest 1.9 eV. Counting unstable charges too, 27 of 424 states fell by over 0.1 eV. This record's values include no such further random structures.", "To scale any error here, 0.1 eV is 4.4% of this crystal's gap in HSE06. The tests and other runs of ours that the methods' notes cite mostly used earlier builds of the programs."], "on r²SCAN": ["Aligned by the mean electrostatic potential, HSE06's valence-band top lies 0.25 eV below r²SCAN's, and its conduction-band bottom 0.16 eV above r²SCAN's, whose gap is 1.85 eV with the supercell's settings. Unless it is said below, a deep level stays put while those edges move, so its depth changes by that edge's shift.", "With r²SCAN, VASP also relaxed the states that are stable or nearly so in a larger supercell, of 128 atoms whose images lie 15.4 Å apart, and corrected them likewise. That changed their energies by +0.02 eV at +2, +0.23 eV at +1, +0.24 eV at 0, +0.13 eV at −1, +0.10 eV at −2 and −0.03 eV at −3. The results include those changes, while the structures and the relaxation that follows a capture are the first cell's. Any other charge takes the change of the nearest one that was repeated. Counting from the valence-band top, the first cell alone gave (+1/0) at 0.55 eV; (0/−1) at 1.02 eV; (−1/−2) at 1.63 eV. A still larger cell might move (0/−1), (−2/−3) and the formation energy by up to as much again, either way.", "At a charge of +1, it has 4 P at 2.30 to 2.35 Å, where Ga had 4 P at 2.36 Å. At a charge of 0, with one unpaired electron and 47% of the atoms' spin on one Pt, it has 4 P at 2.33 Å, where Ga had 4 P at 2.36 Å. At a charge of −1, with two unpaired electrons and 47% of the atoms' spin on one Pt, it has 4 P at 2.31 to 2.36 Å, where Ga had 4 P at 2.36 Å. At a charge of −2, with one unpaired electron and 47% of the atoms' spin on one Pt, it has 4 P at 2.32 Å, where Ga had 4 P at 2.36 Å. At a charge of −3, it has 4 P at 2.28 to 2.31 Å, where Ga had 4 P at 2.36 Å.", "At a charge of 0 the defect can capture an electron from the conduction-band bottom, which frees 1.36 eV. The atoms then move, by 1.2 amu^½ Å in mass-weighted distance, and give 0.15 eV to phonons, so the emission peaks at 1.21 eV. Of that relaxation, 0.04 eV is the correction for the cell's size, mostly for the ions' polarisation beyond it. The motion and its forces are only those within the cell. By the forces that set off that motion, the phonons' mean energy is 32 meV, and so the Huang–Rhys factor is 4.6. That makes the band 0.16 eV wide at half its height in the cold, and 0.22 eV at 300 K. The two states' parabolas cross 2.5 eV up, which is the classical barrier to capture without light. Any error in HSE06's gap passes into these energies. Stiff modes rule the phonons' mean energy, so the Huang–Rhys factor is a lower bound. This isn't the light of a transition within Pt's own d or f shells, which wasn't calculated. In our tests of an earlier version of this method in GaN, emission peaks were 0.15 to 0.9 eV too low, or 4 to 26% of its gap.", "Where Pt has a partly filled d or f shell, its levels are less sure, since r²SCAN misplaces such a shell. The spin isn't settled, since in the first supercell, with no unpaired electrons the charge of −1 lies only about 0.01 eV higher than with two. That near the conduction-band bottom, and at so high a charge, (−2/−3) may not lie in the gap at all, given the error of the correction for the cell's size.", "These numbers aren't settled, and are only for information. With the Fermi level at the valence-band top, the formation energy came out at 3.09 eV at a charge of +3 and 1.95 eV at +2.", "The level (−2/−3) lies inside r²SCAN's own conduction band, and would leave the gap if it moved with that edge to HSE06's.", "The chemical potentials rest on energies at 0 K in r²SCAN, by our DFT code, of the elements, the host and any competing phases, each relaxed within its symmetry and searched for lower magnetic states in small cells. Those phases were picked from lists of known and predicted crystals by earlier calculations and learned potentials' estimates, so one may have been missed. Unmeasured cells that seem to be only the host with a little of the guest weren't counted."], "on HSE06": ["Our DFT code then relaxed the perfect cell and ten of the defect's structures in HSE06, on the same lattice. The perfect cell's atoms hardly moved. The valence-band top is the perfect cell's highest level, moved by HSE06's step from its k-point to the true top, and the gap of 2.3 eV is HSE06's by our DFT code.", "At each structure's end our DFT code searched for a lower electronic state, with the net spin free. The atoms were held in that search, so it can miss a state that is lower only once they have moved. For the states that count it found none more than 0.03 eV lower.", "With r²SCAN, VASP also relaxed the states that are stable or nearly so in a larger supercell, of 128 atoms whose images lie 15.4 Å apart, and corrected them likewise. That changed their energies by +0.02 eV at +2, +0.23 eV at +1, +0.24 eV at 0, +0.13 eV at −1, +0.10 eV at −2 and −0.03 eV at −3. HSE06 wasn't run in that cell, and its energies at those charges are given the same changes. A still larger cell might move a level by up to as much again, either way. Any other charge takes the change of the nearest one that was repeated.", "As the Fermi level rises through the gap, the defect's charge goes from +1 to 0, then −1, then −2, then −3. (+1/0) lies 0.49 eV above the valence-band top and 1.77 eV below the conduction-band bottom. (0/−1) lies 0.83 eV above the valence-band top and 1.43 eV below the conduction-band bottom. (−1/−2) lies 1.57 eV above the valence-band top and 0.69 eV below the conduction-band bottom. (−2/−3) lies 2.19 eV above the valence-band top and 0.07 eV below the conduction-band bottom.", "Counting from the valence-band top, the study from r²SCAN's energies, in the same gap, has (+1/0) at 0.56 eV; (0/−1) at 0.90 eV; (−1/−2) at 1.61 eV; (−2/−3) at 2.21 eV.", "At a charge of +1, it has 4 P at 2.29 to 2.33 Å, where Ga had 4 P at 2.36 Å. At a charge of 0, with one unpaired electron and 35% of the atoms' spin on one Pt, it has 4 P at 2.32 Å, where Ga had 4 P at 2.36 Å. At a charge of −1, with two unpaired electrons and 36% of the atoms' spin on one Pt, it has 4 P at 2.30 to 2.35 Å, where Ga had 4 P at 2.36 Å. At a charge of −2, with one unpaired electron and 39% of the atoms' spin on one Pt, it has 4 P at 2.31 Å, where Ga had 4 P at 2.36 Å. At a charge of −3, it has 4 P at 2.27 to 2.30 Å, where Ga had 4 P at 2.36 Å.", "The defect's own relaxation in HSE06 gained 0.03 eV at +3, 0.01 eV at +2, 0.01 eV at +1, 0.01 eV at 0, 0.01 eV at −1, 0.01 eV at −2 and 0.01 eV at −3.", "At a charge of 0 the defect can capture an electron from the conduction-band bottom, which frees 1.43 eV. The atoms then move, by 1.4 amu^½ Å in mass-weighted distance, and give 0.15 eV to phonons, so the emission peaks at 1.29 eV. Of that relaxation, 0.04 eV is the correction for the cell's size, mostly for the ions' polarisation beyond it. The motion and its forces are only those within the cell. By the forces that set off that motion, the phonons' mean energy is 36 meV, and so the Huang–Rhys factor is 4.2. That makes the band 0.17 eV wide at half its height in the cold, and 0.22 eV at 300 K. The two states' parabolas cross 2.8 eV up, which is the classical barrier to capture without light. Any error in HSE06's gap passes into these energies. Stiff modes rule the phonons' mean energy, so the Huang–Rhys factor is a lower bound. This isn't the light of a transition within Pt's own d or f shells, which wasn't calculated. This hybrid's light, as it's calculated here, wasn't checked against measurement.", "Where Pt has a partly filled d or f shell, its levels are less sure, since its starting structures and spins come from semilocal functionals, and a hybrid too can misplace such a shell. That near the conduction-band bottom, and at so high a charge, (−2/−3) may not lie in the gap at all, given the error of the correction for the cell's size."], "on DD-RSH-CAM": ["Our DFT code then relaxed the perfect cell and ten of the defect's structures in DD-RSH-CAM, on the same lattice. The perfect cell's atoms hardly moved. The valence-band top is the perfect cell's highest level, moved by DD-RSH-CAM's step from its k-point to the true top, and the gap of 2.3 eV is DD-RSH-CAM's by our DFT code. DD-RSH-CAM's share of exact exchange falls from 100% at short range to 11% at long range, which is the inverse of the crystal's electronic permittivity, and is half way between at 0.4 Å.", "At each structure's end our DFT code searched for a lower electronic state, with the net spin free. The atoms were held in that search, so it can miss a state that is lower only once they have moved. For the states that count it found none more than 0.03 eV lower.", "With r²SCAN, VASP also relaxed the states that are stable or nearly so in a larger supercell, of 128 atoms whose images lie 15.4 Å apart, and corrected them likewise. That changed their energies by +0.02 eV at +2, +0.23 eV at +1, +0.24 eV at 0, +0.13 eV at −1, +0.10 eV at −2 and −0.03 eV at −3. DD-RSH-CAM wasn't run in that cell, and its energies at those charges are given the same changes. A still larger cell might move a level by up to as much again, either way. Any other charge takes the change of the nearest one that was repeated.", "As the Fermi level rises through the gap, the defect's charge goes from +1 to 0, then −1, then −2, then −3. (+1/0) lies 0.57 eV above the valence-band top and 1.74 eV below the conduction-band bottom. (0/−1) lies 0.88 eV above the valence-band top and 1.43 eV below the conduction-band bottom. (−1/−2) lies 1.65 eV above the valence-band top and 0.66 eV below the conduction-band bottom. (−2/−3) lies 2.27 eV above the valence-band top and 0.04 eV below the conduction-band bottom.", "Counting from the valence-band top, the study from r²SCAN's energies, in HSE06's gap of 2.3 eV, has (+1/0) at 0.56 eV; (0/−1) at 0.90 eV; (−1/−2) at 1.61 eV; (−2/−3) at 2.21 eV. That puts (+1/0) 1.70 eV, (0/−1) 1.36 eV, (−1/−2) 0.65 eV and (−2/−3) 0.05 eV below HSE06's conduction-band bottom.", "At a charge of +1, it has 4 P at 2.28 to 2.33 Å, where Ga had 4 P at 2.36 Å. At a charge of 0, with one unpaired electron and 36% of the atoms' spin on one Pt, it has 4 P at 2.31 Å, where Ga had 4 P at 2.36 Å. At a charge of −1, with two unpaired electrons and 37% of the atoms' spin on one Pt, it has 4 P at 2.30 to 2.35 Å, where Ga had 4 P at 2.36 Å. At a charge of −2, with one unpaired electron and 39% of the atoms' spin on one Pt, it has 4 P at 2.30 Å, where Ga had 4 P at 2.36 Å. At a charge of −3, it has 4 P at 2.26 to 2.30 Å, where Ga had 4 P at 2.36 Å.", "The defect's own relaxation in DD-RSH-CAM gained 0.03 eV at +3, 0.01 eV at +2, 0.02 eV at +1, 0.01 eV at 0, 0.01 eV at −1, 0.01 eV at −2 and 0.01 eV at −3.", "At a charge of 0 the defect can capture an electron from the conduction-band bottom, which frees 1.43 eV. The atoms then move, by 1.5 amu^½ Å in mass-weighted distance, and give 0.15 eV to phonons, so the emission peaks at 1.28 eV. Of that relaxation, 0.04 eV is the correction for the cell's size, mostly for the ions' polarisation beyond it. The motion and its forces are only those within the cell. By the forces that set off that motion, the phonons' mean energy is 36 meV, and so the Huang–Rhys factor is 4.2. That makes the band 0.18 eV wide at half its height in the cold, and 0.23 eV at 300 K. The two states' parabolas cross 2.7 eV up, which is the classical barrier to capture without light. Any error in DD-RSH-CAM's gap passes into these energies. Stiff modes rule the phonons' mean energy, so the Huang–Rhys factor is a lower bound. This isn't the light of a transition within Pt's own d or f shells, which wasn't calculated. This hybrid's light, as it's calculated here, wasn't checked against measurement.", "Where Pt has a partly filled d or f shell, its levels are less sure, since its starting structures and spins come from semilocal functionals, and a hybrid too can misplace such a shell. That near the conduction-band bottom, and at so high a charge, (−2/−3) may not lie in the gap at all, given the error of the correction for the cell's size."]}, "run_times": ["HSE06 single point, with a search for lower states, in our DFT code (54 atoms): 12 s on one H200.", "HSE06 relaxation, with a search for lower states, in our DFT code (54 atoms): 12 s on one H200.", "HSE06 band edges of the host in our DFT code (2 atoms): 6 s on 16 vCPUs (AMD EPYC).", "HSE06 relaxation, with a search for lower states, in our DFT code, 10 runs (54 atoms): 194 to 1,187 s each on 8 vCPUs (AMD EPYC, Intel Xeon).", "DD-RSH-CAM single point, with a search for lower states, in our DFT code (54 atoms): 23 s on one H200.", "DD-RSH-CAM relaxation, with a search for lower states, in our DFT code (54 atoms): 14 s on one H100.", "DD-RSH-CAM band edges of the host in our DFT code (2 atoms): 7 s on 16 vCPUs (AMD EPYC).", "DD-RSH-CAM relaxation, with a search for lower states, in our DFT code, 10 runs (54 atoms): 267 to 1,469 s each on 8 vCPUs (AMD EPYC, Intel Xeon).", "HSE06 single point, with a search for lower states, in our DFT code (54 atoms): 294 s on 8 vCPUs (AMD EPYC).", "DD-RSH-CAM single point, with a search for lower states, in our DFT code (54 atoms): 265 s on 8 vCPUs (AMD EPYC).", "HSE06 single point of a reference in our DFT code, 2 runs (1 to 4 atoms): 9 to 31 s each on 8 vCPUs (AMD EPYC).", "r²SCAN single point, with a search for lower states, in our DFT code, 6 runs (54 atoms): 64 to 291 s each on 8 vCPUs (AMD EPYC, Intel Xeon).", "r²SCAN single point of a reference in our DFT code, 2 runs (1 to 4 atoms): 3 to 5 s each on 8 vCPUs (AMD EPYC).", "G₀W₀ of the host in our DFT code (2 atoms): 8 s on 16 vCPUs (AMD EPYC).", "G₀W₀ of a doped supercell in our DFT code, 2 runs (54 atoms): 59 to 81 s each on 16 vCPUs (AMD EPYC, Intel Xeon)."]}